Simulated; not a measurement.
{"formula": "C13H13NOSe", "space_group": "P-1", "property": "effective masses", "method": {"name": "r²SCAN+rVV10 without spin–orbit coupling or phonons, as the bare bands' conductivity masses, averaged over each edge's carriers at 300 K", "program": "The DFT code and BoltzTraP2 26.3.1"}, "notes": ["A carrier's mass is the harmonic mean over directions.", "The distance to the next band is the least at one k-point, among the states within 0.1 eV of the edge.", "A density-of-states mass gives the effective density of states at 300 K, and can lie under the conductivity mass where a band isn't parabolic.", "Values are capped at 50 mₑ. A heavier mass is only rough, and the interpolation's noise can make it far too light.", "Coordinates of k are in the reciprocal axes of the conventional cell.", "The remaining notes are on the crystal's structure and ground state.", "In a crystal of molecules, the gap in r²SCAN+rVV10 was typically 35 to 45% narrower than by G₀W₀ in our tests."], "structure": {"cell": {"a": 7.025, "b": 8.114, "c": 11.087, "alpha": 109.77, "beta": 95.26, "gamma": 107}, "sites": [["C", "2i", 0.0557, 0.291, 0.3476], ["C", "2i", 0.07, 0.7732, 0.4722], ["C", "2i", 0.1035, 0.7477, 0.5889], ["C", "2i", 0.1233, 0.2394, 0.5823], ["C", "2i", 0.1566, 0.2082, 0.707], ["C", "2i", 0.1654, 0.1756, 0.9525], ["C", "2i", 0.2153, 0.3637, 0.9467], ["C", "2i", 0.249, 0.3038, 0.4013], ["C", "2i", 0.2619, 0.5502, 0.82], ["C", "2i", 0.2649, 0.5245, 0.0586], ["C", "2i", 0.2825, 0.2774, 0.518], ["C", "2i", 0.3124, 0.7112, 0.9293], ["C", "2i", 0.3133, 0.7039, 0.0535], ["H", "2i", 0.0027, 0.0956, 0.9131], ["H", "2i", 0.0173, 0.1106, 0.7138], ["H", "2i", 0.0312, 0.3113, 0.2566], ["H", "2i", 0.1945, 0.8072, 0.4234], ["H", "2i", 0.2035, 0.19, 0.0537], ["H", "2i", 0.2557, 0.7618, 0.6315], ["H", "2i", 0.2505, 0.0967, 0.8947], ["H", "2i", 0.2793, 0.1515, 0.711], ["H", "2i", 0.258, 0.5502, 0.7225], ["H", "2i", 0.3024, 0.6394, 0.239], ["H", "2i", 0.3536, 0.8432, 0.917], ["H", "2i", 0.3725, 0.3326, 0.3511], ["H", "2i", 0.4327, 0.285, 0.5593], ["O", "2i", 0.2669, 0.5088, 0.1757], ["N", "2i", 0.212, 0.3812, 0.828], ["Se", "2i", 0.3736, 0.9107, 0.2097]], "relaxed_in": "r²SCAN+rVV10", "starting_structure": "a measured one from the Crystallography Open Database"}, "values": {"electron_mass_mₑ": 20, "electron_masses_by_direction_mₑ": {"at 5° from [1−10]": 15, "at 31° from [110]": 19, "at 17° from c": 31}, "electron_density_of_states_mass_mₑ": 14, "effective_density_of_conduction_states_at_300_K_per_cm3": 1.3e+21, "conduction_bottom_at": "zone-boundary point k = (0.5, −0.5, 0)", "distance_to_the_next_conduction_band_eV": 0.13, "hole_mass_mₑ": 7.0, "hole_masses_by_direction_mₑ": {"along a": 2.6, "at 22° from [011]": 31, "at 8° from [01−1]": "over 50"}, "hole_density_of_states_mass_mₑ": 7.7, "effective_density_of_valence_states_at_300_K_per_cm3": 5.4e+20, "valence_top_at": "Γ", "distance_to_the_next_valence_band_eV": 0.07}, "ground_state": {"method": "r²SCAN+rVV10", "program": "dft", "energy_above_hull_meV_per_atom": 172, "magnetic_order": "none"}, "notes_on_the_results": {"notes": ["The conduction band comes within 0.02 eV of its bottom at Γ too.", "Holes, whose edge lies at Γ: 2.64 mₑ along a, 30.6 at 22° from [011] and 63 at 8° from [01−1], with a harmonic mean of 7.02. Their density-of-states mass, with all bands and valleys, is 7.74 mₑ. At the edge's own wavevector, the next band lies 0.10 eV lower. Among the states within 0.1 eV of the edge, that vertical distance falls to about 0.07 eV."], "on_the_method": {"known_error": "We have no test on crystals of molecules or on bands as narrow as its electrons' and holes', whose masses depend strongly on the functional, and whose real carriers often hop as small polarons."}}, "run_times": {"this_property": ["r²SCAN+rVV10 single point with band energies, 5 runs (58 atoms, 18 k-points): from 10 s (bands at 1 k-point) to 59 s (bands at 320 k-points) on 16 vCPUs (Intel Xeon), summing to 3.1 min.", "BoltzTraP2, band interpolation and Boltzmann transport (58 atoms, 6 bands, 252 irreducible k-points): 3 s on 4 vCPUs (AMD EPYC).", "Together these used 50 vCPU-minutes."]}}